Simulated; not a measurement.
{"formula": "RbVCl3", "space_group": "P6_3/mmc", "property": "lattice thermal conductivity", "of": {"temperature_K": 600}, "method": {"name": "the phonons' Boltzmann equation with three-phonon, four-phonon and isotope scattering but none by spins, and wave-like tunnelling between branches, on forces from r²SCAN+U+rVV10", "program": "The DFT code, phono3py 4.13 and FourPhonon 1.3, with our own scripts for the force constants", "known_error": "In our tests near 300 K, some in PBEsol, crystals that were too anharmonic for this method or had imaginary modes came out at 0.3 to 4 times the measured value."}, "notes": ["Wavevectors q are in the reciprocal axes of the conventional cell.", "The remaining notes are on the crystal's structure and ground state.", "In our tests on five chlorides and bromides, the gap in r²SCAN with a U was up to 1.5 eV too narrow.", "r²SCAN+U+rVV10 can choose the wrong magnetic order, or give one to a crystal that really has none."], "caution": "Some of these results are doubtful; see the notes after them.", "structure": {"cell": {"a": 6.988, "c": 5.953}, "sites": [["Rb", "2c", "1/3", "2/3", 0.25], ["V", "2a", 0, 0, 0], ["Cl", "6h", 0.8361, 0.6722, 0.25]], "relaxed_in": "r²SCAN+U+rVV10 (U = 1 eV on V)", "starting_structure": "a measured one from the Crystallography Open Database"}, "values": {"conductivity_W_per_m_K": null}, "ground_state": {"method": "r²SCAN+U+rVV10", "program": "dft", "energy_above_hull_meV_per_atom": 0, "magnetic_order": "antiferromagnetic"}, "notes_on_the_results": {"notes": ["The conductivity isn't settled, since in displacements as large as thermal motion's at 600 K the cubic forces are 33.5% of the harmonic ones, and we trust force constants of the lattice at rest only up to 30%. The fitted force constants give no imaginary phonon.", "Its phonons' widths are on average 19.0% of their frequencies, counting none as over 100%, where we trust this perturbation theory only up to 8%. Without four-phonon scattering, whose calculated rates are unsure once they are so high, the mean width would be 9.9%. The solution itself came to 0.63 W/(m K), as a mean over directions. That and the figures below may be far off, and count as no values. In our tests, crystals that were too anharmonic mostly came out at 0.4 to 0.9 times their measured conductivities, but CuI at 4 times. The force constants were fitted to the forces in 34 randomly displaced supercells, with Born charges found by perturbation theory with PBEsol+U, on the crystal as relaxed in that, with a U of 2.4 eV on V.", "By direction, the solution came to 0.30 W/(m K) in the plane of a and b, and 1.28 along c.", "The forces are those of the antiferromagnetic state that was calculated, at 0 K. Its spins then have less symmetry than the crystal, so the fit averages the force constants over their domains, and misses the harmonic forces by 0.6%. Heat that the spins carry is left out, and so is their scattering of phonons. That scattering would lower the lattice's part, above all where the spins are disordered. In our test at 300 K, MnF₂, MnO and MnTe, and NiO and Fe₂O₃ with a U, came out at 0.7 to 1.4 times their measured conductivities, but Cr₂O₃ at 3.4 times.", "The heat capacity is 1.62 MJ/(m³ K). In displacements as large as classical thermal motion's, the cubic forces are 34% of the harmonic ones. The strongest bonds set that figure, which says little of a loosely held atom. Over all the modes, most of which carry little heat, the phonons' widths are on average 19.0% of their frequencies, and would be 9.9% without four-phonon scattering. Four-phonon collisions make 42% of the scattering of those that carry the heat.", "Half of the heat is carried by phonons below 128 cm⁻¹, and nine tenths below 274, in a spectrum that reaches 332. Half is carried by free paths of over 0.99 nm, in modes that hold 8.9% of the heat capacity. Half is carried by phonons that are faster than 1.8 km/s, and half by those that live longer than 0.61 ps. These medians follow whichever modes still carry the heat, so more scattering can raise them. Those figures are of the mean over directions. In the worst one, half of the heat is carried by modes that hold 0.45% of the heat capacity, and the carriers' velocities have a median component that way of 1.5 km/s, and their lifetimes a median of 1.0 ps. In the best, those are 8.4%, 1.6 km/s and 0.56 ps.", "By frequency, in steps of 50 cm⁻¹ from zero, the shares of the heat are 26, 14, 22, 11, 9 and 15%, with 4% above 300. By branch, counted from the lowest at each wavevector, the first 6 carry 8, 8, 9, 2, 1 and 1%, and the other 24 together 71%.", "These are the 8 modes with the largest shares of the heat on this mesh of 891 wavevectors, each with its number of equivalent wavevectors, its frequency, speed and lifetime, and their joint share: branch 3 at q = (1/9, 0, 0), ×6, 22 cm⁻¹, 3.5 km/s, 5.2 ps, 3.1%; branch 2 at q = (1/9, 0, 1/11), ×12, 19 cm⁻¹, 2.4 km/s, 4.3 ps, 2.1%; branch 2 at q = (1/9, 0, 0), ×6, 13 cm⁻¹, 2.0 km/s, 8.8 ps, 1.7%; branch 3 at q = (1/9, 0, 1/11), ×12, 24 cm⁻¹, 3.0 km/s, 2.4 ps, 1.7%; branch 1 at q = (1/9, 1/9, 1/11), ×12, 21 cm⁻¹, 3.4 km/s, 1.9 ps, 1.4%; branch 14 at q = (1/3, 1/9, 4/11), ×24, 143 cm⁻¹, 2.6 km/s, 1.4 ps, 1.1%; branch 13 at q = (2/9, 1/9, 5/11), ×24, 113 cm⁻¹, 3.5 km/s, 0.77 ps, 1.0%; branch 14 at q = (2/9, 1/9, 5/11), ×24, 130 cm⁻¹, 3.1 km/s, 0.90 ps, 1.0%. The modes nearest Γ also stand for the longer waves that the mesh misses, so their shares, and those of the lowest frequencies, depend on the mesh. The four-phonon rates are sampled at random, so the lifetime and share of a mode that is scattered mostly that way can be far off.", "It would be 76% higher without four-phonon scattering, 1% higher with one isotope of each element, and 2% lower by relaxation times, which treat every collision as resisting the flow. Tunnelling between modes gives 28% of it, or 0.18 W/(m K), which is left out of the shares of the heat above. Our own correction for the longest sound waves, which phono3py's mesh samples poorly, gives 3% of the conductivity. In grains of 100 nm, whose walls scatter every phonon, it is 0.62 W/(m K), or 98% as much. That includes 0.18 W/(m K) of tunnelling, which was calculated again with the walls' scattering added to the modes' widths. Of the heat in those grains, tunnelling aside, half is carried below 128 cm⁻¹ and nine tenths below 275, and the lowest three branches carry 24%. With tunnelling, the conductivity within such a grain is 0.29 W/(m K) along a, 0.29 along b and 1.26 along c. Tunnelling isn't calculated again for the mean values without four-phonon scattering and with one isotope of each element, but is held at 0.18 W/(m K).", "By the fitted force constants, the lowest optical mode at Γ is 46 cm⁻¹, moving the atoms mostly along c, with 100% of its kinetic energy on Rb; and the lowest mode of the waves that double the cell, at M, is 9 cm⁻¹, moving the atoms mostly along c, with 66% of its kinetic energy on Cl and 31% on V. Under 40 cm⁻¹ the fit can be off by tens of cm⁻¹, and can hide a weak instability. A mode can be low because its atoms are heavy, so these shares needn't show which atom is held most loosely.", "At 600 K its phonons are strongly damped. Heat then also shifts their frequencies, which is left out, and can change the value by a third or more.", "In its harmonic spectrum, by frozen waves, a mode at Γ or on the zone's boundary is too soft, beside the calculation's noise, to be sure of its frequency or that it's real."]}, "run_times": {"this_property": ["Drawing of randomly displaced supercells: 1 s on 4 vCPUs (AMD EPYC).", "r²SCAN+U+rVV10 single point, 38 runs (spin-polarised): from 12 s (60 atoms, 2 k-points) to 69 s (100 atoms, 6 k-points) on 16 vCPUs (AMD EPYC), summing to 18 min.", "PBEsol+U single point (20 atoms, 24 k-points, spin-polarised): 18 s on 4 vCPUs (AMD EPYC).", "PBEsol+U single point (20 atoms, 80 k-points, spin-polarised): 12 s on 16 vCPUs (AMD EPYC).", "PBEsol+U relaxation (20 atoms, 24 k-points, spin-polarised, 5 steps): 12 s on 16 vCPUs (AMD EPYC).", "PBEsol+U single point with band energies, 2 runs (20 atoms, 80 k-points, spin-polarised): 17 s (bands at 38 k-points) and 22 s (bands at 58 k-points) on 16 vCPUs (AMD EPYC).", "PBEsol+U DFPT permittivity and Born charges with their ground state (20 atoms, 16 k-points, 72-point k-mesh for the field's response in a reduced basis, spin-polarised): 3.4 min on 16 vCPUs (AMD EPYC).", "phono3py and FourPhonon, phonon Boltzmann transport with three-phonon scattering and randomly sampled four-phonon processes, after a fit of force constants to given forces (10 atoms, 891 three-phonon q-points): 1.8 min on 16 vCPUs (Intel Xeon).", "Together these used 6.4 vCPU-hours."]}}